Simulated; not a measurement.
{"formula": "Nb4Ni2In5", "space_group": "P2/m", "property": "electric field gradients and quadrupole couplings", "method": {"name": "r²SCAN", "program": "our DFT code", "known_error": "In our tests on 74 crystals, 83 quadrupole couplings of various elements lay typically 10% from the measured ones, and within 25% four times in five, though small ones can be far off."}, "notes": ["The gradients are for atoms at rest. Vzz is the tensor's principal value of largest size. A coupling is the size of eQVzz/h, for the isotope's tabulated quadrupole moment Q (Stone, IAEA, INDC(NDS)-0833, 2021). A site's number counts its element's sites in the structure's order.", "Spin–orbit coupling is left out, which can move the gradients at and beside In. In our tests it moved some heavy elements' by next to nothing, and Bi's in Bi₂Se₃ by over half.", "The gradient at Ni is less sure than the known error says. In our repeats of gradients over 0.3 × 10²¹ V/m² that passed our other checks, our DFT code's and VASP's sizes differed by over a quarter at 17 of 48 sites of Ni and 12 of 44 of Ir, against 4% of all others."], "caution": "Some of these results are doubtful; see the notes after them.", "structure": {"cell": {"a": 7.322, "b": 3.032, "c": 9.078, "beta": 94.34}, "sites": [["Nb", "2m", 0.2806, 0, 0.5588], ["Nb", "2m", 0.3166, 0, 0.1439], ["Ni", "2n", 0.436, 0.5, 0.3697], ["In", "1b", 0, 0.5, 0], ["In", "2n", 0.047, 0.5, 0.3288], ["In", "2n", 0.3376, 0.5, 0.8521]], "relaxed_in": "r²SCAN", "starting_structure": "a calculated one from the Alexandria database"}, "values": {"sites": {"Nb1": {"Vzz_1e21_V_per_m2": -12.4, "asymmetry": 0.59, "isotope": "93Nb", "quadrupole_coupling_size_MHz": 95.8, "highest_NQR_line_MHz": 15.5}, "Nb2": {"Vzz_1e21_V_per_m2": -11.8, "asymmetry": 0.79, "isotope": "93Nb", "quadrupole_coupling_size_MHz": 91.3, "highest_NQR_line_MHz": 14.4}, "Ni": {"Vzz_1e21_V_per_m2": 1.83, "asymmetry": 0.16, "isotope": "61Ni", "quadrupole_coupling_size_MHz": 7.15, "highest_NQR_line_MHz": 3.59}, "In1": {"Vzz_1e21_V_per_m2": -15.5, "asymmetry": 0.82, "Vzz_axis": "at 57° to its shortest bond (to In)", "isotope": "115In", "quadrupole_coupling_size_MHz": 290, "highest_NQR_line_MHz": 45.6}, "In2": {"Vzz_1e21_V_per_m2": -7.39, "asymmetry": 0.45, "Vzz_axis": "at 21° to its shortest bond (to Ni)", "isotope": "115In", "quadrupole_coupling_size_MHz": 138, "highest_NQR_line_MHz": 22.6}, "In3": {"Vzz_1e21_V_per_m2": -8.35, "asymmetry": 0.19, "Vzz_axis": "at 15° to its shortest bond (to Ni)", "isotope": "115In", "quadrupole_coupling_size_MHz": 156, "highest_NQR_line_MHz": 25.9}}}, "ground_state": {"method": "r²SCAN", "program": "our DFT code", "energy_above_hull_meV_per_atom": 101, "magnetic_order": "none"}, "notes_on_the_results": {"notes": ["By Löwdin's projections, In1's p orbital along the axis of Vzz holds 0.86 electrons, and the two across it 0.65 each on average; In2's p orbital along the axis of Vzz holds 0.85 electrons, and the two across it 0.71 each on average; In3's p orbital along the axis of Vzz holds 0.84 electrons, and the two across it 0.72 each on average. These counts move charge from anions to cations, so they compare only between sites with like neighbours, and to about 0.03 electron. In our tests such counts followed large changes of a gradient, but not always those of about 10%.", "At Nb1, Nb2 and Ni, a coarser mesh of k-points may change the gradient by up to a quarter, or by 0.04 × 10²¹ V/m² where it is small.", "Where the asymmetry is near 1, Vzz's sign and axis say little."]}, "run_times": {"this_property": ["Our DFT code, r²SCAN single point with electric field gradients, 2 runs (11 atoms): 10 s (440 k-points) and 32 s (924 k-points) on 16 vCPUs.", "Our DFT code, r²SCAN single point (11 atoms, 440 k-points): 16 s on 16 vCPUs (AMD EPYC).", "Together these used 15 vCPU-minutes."]}}